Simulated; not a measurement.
{"formula": "Y3Mg3Ag2Zn", "space_group": "P-62m", "property": "electric field gradients and quadrupole couplings", "method": {"name": "r²SCAN", "program": "dft", "known_error": "In our tests on 74 crystals, 83 quadrupole couplings of various elements lay typically 10% from the measured ones, and within 25% four times in five, though small ones can be far off."}, "notes": ["The gradients are for atoms at rest. Vzz is the tensor's principal value of largest size. A coupling is the size of eQVzz/h, for the isotope's tabulated quadrupole moment Q (Stone, IAEA, INDC(NDS)-0833, 2021)."], "caution": "Some of these results are doubtful; see the notes after them.", "values": {"sites": {"Y": {"Vzz_1e21_V_per_m2": 3.02, "asymmetry": 0.15}, "Mg": {"Vzz_1e21_V_per_m2": 0.42, "asymmetry": 0.36, "isotope": "25Mg", "quadrupole_coupling_size_MHz": 2.01, "highest_NQR_line_MHz": 0.588}, "Ag": {"Vzz_1e21_V_per_m2": 5.26, "asymmetry": 0.0}, "Zn": {"Vzz_1e21_V_per_m2": 1.28, "asymmetry": 0.0, "Vzz_axis": "along c", "isotope": "67Zn", "quadrupole_coupling_size_MHz": 3.76, "highest_NQR_line_MHz": 1.13}}}, "structure": {"cell": {"a": 7.683, "c": 4.086}, "sites": [["Y", "3f", 0.4103, 0, 0], ["Mg", "3g", 0.757, 0, 0.5], ["Ag", "2d", "1/3", "2/3", 0.5], ["Zn", "1a", 0, 0, 0]], "relaxed_in": "r²SCAN", "starting_structure": "a calculated one from the Open Quantum Materials Database"}, "ground_state": {"method": "r²SCAN", "program": "dft", "energy_above_hull_meV_per_atom": 7, "magnetic_order": "none"}, "notes_on_the_results": {"notes": ["At Zn, a coarser mesh of k-points changes the gradient by 17%.", "At Y, Mg and Ag, a coarser mesh of k-points may change the gradient by up to a quarter, or by 0.04 × 10²¹ V/m² where it is small."]}, "run_times": {"this_property": ["r²SCAN single point with electric field gradients (9 atoms, 2,420 k-points): 24 s on 16 vCPUs (AMD EPYC).", "r²SCAN single point with electric field gradients (9 atoms, 1,296 k-points): 46 s on 4 vCPUs (AMD EPYC).", "Together these used 9.5 vCPU-minutes."]}}